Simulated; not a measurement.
{"formula": "BaCa2", "space_group": "C2/m", "property": "electric field gradients and quadrupole couplings", "method": {"name": "r²SCAN", "program": "dft", "known_error": "In our tests on 74 crystals, none a known magnet or with a U, 83 quadrupole couplings lay typically 10% from the measured ones, but small ones can be far off, and in four salts with nearly degenerate d orbitals Fe's Mössbauer splittings were mostly 1.6 to 3 times too large."}, "notes": ["The gradients are for atoms at rest. Vzz is the tensor's principal value of largest size. A coupling is the size of eQVzz/h, for the isotope's tabulated quadrupole moment Q (Stone, IAEA, INDC(NDS)-0833, 2021). A site's number counts its element's sites in the structure's order."], "caution": "Some of these results are doubtful; see the notes after them.", "structure": {"cell": {"a": 15.544, "b": 4.17, "c": 9.662, "beta": 104.92}, "sites": [["Ba", "4i", 0.024, 0, 0.2938], ["Ca", "4i", 0.2973, 0, 0.3582], ["Ca", "4i", 0.3493, 0, 0.9685]], "relaxed_in": "r²SCAN", "starting_structure": "a calculated one from the Alexandria database"}, "values": {"sites": {"Ba": {"Vzz_1e21_V_per_m2": 4.54, "asymmetry": 0.54, "Vzz_axis": "along b", "isotope": "137Ba", "quadrupole_coupling_size_MHz": 25.9, "highest_NQR_line_MHz": 13.6}, "Ca1": {"Vzz_1e21_V_per_m2": 0.44, "asymmetry": 0.85, "isotope": "43Ca", "quadrupole_coupling_size_MHz": 0.435, "highest_NQR_line_MHz": 0.086}, "Ca2": {"Vzz_1e21_V_per_m2": 0.4, "asymmetry": 0.71, "isotope": "43Ca", "quadrupole_coupling_size_MHz": 0.392, "highest_NQR_line_MHz": 0.079}}}, "ground_state": {"method": "r²SCAN", "program": "dft", "energy_above_hull_meV_per_atom": 0, "magnetic_order": "ferromagnetic", "kind_of_order_is_decided_in_this_method": false}, "notes_on_the_results": {"notes": ["The run for the nuclei lost most of the crystal's weak moments, so its values aren't those of the magnetic state.", "At Ca1 and Ca2, a coarser mesh of k-points may change the gradient by up to a quarter, or by 0.04 × 10²¹ V/m² where it is small.", "Where the asymmetry is near 1, Vzz's sign and axis say little.", "The remaining notes are on the crystal's structure and ground state.", "DFT often gives a metal weak moments that the real one lacks, so this one's may not be real."]}, "run_times": {"this_property": ["r²SCAN single point with electric field gradients, 2 runs (6 atoms, spin-polarised): 2.5 min (750 k-points) and 5.3 min (1,536 k-points) on 16 vCPUs (AMD EPYC)."]}}